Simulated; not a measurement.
{"material": "amorphous Ta₅₈Si₂₅Hf₁₇ oxide", "nominal_atomic_percent": {"Hf": 5.17, "O": 69.6, "Si": 7.6, "Ta": 17.63}, "how_its_cells_were_made": "The learned potential PET-MAD-S 1.6 cooled 6 melts of about 102 atoms (starting temperature 4300 to 4500 K) at 95 to 99 K/ps, with its pressure corrected to DFT's, to 45% of their starting temperature, and then to 300 K in a few ps. VASP, in r²SCAN+rVV10 without spin, then relaxed each glass's atoms and volume at 0 K. Springs kept the hot anions from pairing. So fast a quench leaves more disorder than a real glass has, and the composition may really crystallise or unmix.", "cell": "Number 1 of 6. One cell's values scatter about the glass's.", "atoms_in_the_cell": {"Hf": 5, "O": 71, "Si": 8, "Ta": 18}, "structure": {"method": "A learned potential's quench, last relaxed in r²SCAN+rVV10 by our DFT code.", "cubic_cell_side_angstrom": 11.407, "positions_angstrom": {"Hf": [[7.33, 4.62, 10.89], [8.0, 4.45, 2.83], [2.41, 7.13, 6.56], [7.47, 9.7, 5.83], [4.22, 3.97, 11.36]], "O": [[2.55, 7.19, 0.98], [9.99, 4.74, 3.29], [5.56, 4.15, 6.85], [10.98, 7.57, 1.01], [1.44, 7.01, 10.25], [0.92, 5.83, 5.61], [7.09, 6.25, 3.06], [9.05, 1.0, 8.03], [2.34, 7.89, 4.75], [1.2, 3.19, 5.0], [10.48, 1.09, 3.08], [5.09, 10.81, 10.68], [8.62, 0.24, 1.3], [5.18, 0.84, 8.33], [7.63, 6.5, 10.41], [6.42, 8.82, 9.29], [2.59, 5.06, 7.29], [5.96, 3.3, 10.16], [8.73, 11.28, 5.52], [8.83, 3.72, 9.99], [3.2, 11.39, 6.64], [3.57, 11.27, 1.56], [1.05, 6.22, 2.75], [4.12, 6.44, 3.05], [7.07, 4.19, 4.57], [5.79, 10.57, 6.33], [9.53, 11.06, 10.14], [8.46, 7.69, 1.39], [6.33, 4.47, 1.34], [10.86, 4.43, 7.45], [0.29, 4.3, 1.06], [3.34, 3.4, 1.7], [1.77, 1.41, 3.1], [10.74, 5.74, 10.7], [4.64, 1.8, 0.38], [4.14, 5.12, 9.48], [4.22, 9.86, 8.37], [9.03, 6.24, 8.14], [0.74, 0.13, 5.54], [4.83, 5.97, 0.21], [0.22, 2.97, 9.9], [9.71, 5.9, 5.63], [3.82, 9.06, 2.57], [6.96, 2.05, 6.06], [1.85, 0.12, 8.99], [6.22, 10.7, 2.08], [8.32, 3.96, 6.88], [8.85, 4.98, 0.83], [3.48, 7.26, 8.5], [8.22, 2.45, 2.7], [1.64, 8.97, 7.14], [3.5, 2.54, 9.76], [11.02, 10.72, 7.91], [8.52, 9.79, 7.89], [6.01, 8.25, 1.56], [10.25, 2.29, 5.47], [9.33, 8.21, 9.87], [9.99, 2.26, 0.74], [6.34, 6.4, 8.27], [7.55, 9.28, 3.89], [7.6, 9.82, 0.07], [9.8, 9.69, 2.19], [10.43, 7.72, 3.68], [4.21, 8.56, 10.82], [7.55, 7.93, 6.65], [4.3, 6.71, 6.2], [1.05, 9.02, 2.57], [7.26, 0.94, 10.51], [2.44, 4.98, 11.2], [1.7, 1.49, 0.09], [1.53, 2.47, 7.68]], "Si": [[6.88, 3.69, 6.05], [4.62, 11.06, 7.33], [10.93, 8.57, 2.36], [9.45, 5.17, 7.04], [9.54, 10.9, 8.52], [8.27, 11.24, 11.15], [5.01, 9.45, 9.7], [9.32, 1.53, 2.02]], "Ta": [[1.14, 4.04, 6.69], [3.26, 6.76, 10.36], [10.98, 6.01, 4.18], [0.37, 1.54, 4.39], [10.4, 3.75, 11.08], [2.83, 1.6, 1.54], [7.84, 7.76, 8.51], [5.48, 1.41, 10.13], [4.77, 5.68, 7.72], [1.78, 1.9, 9.54], [4.83, 9.92, 1.22], [8.76, 1.53, 6.27], [5.61, 6.42, 1.99], [9.33, 7.01, 11.27], [1.42, 10.76, 7.22], [0.96, 6.01, 0.62], [2.54, 7.75, 2.91], [7.87, 9.41, 2.03]]}}, "density": {"method": "The volume that VASP's r²SCAN+rVV10 gave after the learned potential's quench.", "known_error": "It was 4% from the measured density (root mean square) in 45 oxide glasses and dense films.", "g_per_cm3": 6.16}, "thermal_conductivity": {"method": "Calculated by the harmonic theory of Allen and Feldman, in r²SCAN+rVV10 without spin, by our plane-wave PAW DFT code. That relaxed the cell's atoms again at its volume, to 0.003 eV/Å, and found its force constants by perturbation theory, at 500 eV and Γ. They were interpolated to 4×4×4 wavevectors, with the long-ranged forces of the Born charges. A mode's diffusivity sums its couplings to the others by the heat flux, and we gave that sum's delta function a Gaussian's standard deviation of 1.2 meV, which is four spacings of the lower half of the modes. The modes have Bose–Einstein statistics, and the structure is frozen at every temperature. Anharmonicity, the long free paths of sound waves, any electrons' heat and a film's interfaces are left out.", "known_error": "It usually reads low, and it failed its check on films. For about 55 bulk oxide glasses at room temperature, it gave a median 0.8 of the measured value, and 0.65 to 1.1 for eight in ten. About a quarter of those were measured as diffusivities, which we multiplied by our own heat capacities. For 19 oxide and nitride films the median was 0.8 too, but that range was 0.5 to 1.6, and it predicted the changes between one laboratory's films no better than assuming none. In–Zn and In–Ga–Zn oxides read 0.45 to 0.75, and no oxide of Hf or Zr could be checked. Other temperatures are nearly unchecked, and the cold values can be much lower still, as Si₃N₄'s was at 100 K.", "at_300_k_w_per_m_k": 0.559, "along_x_y_and_z_at_300_k_w_per_m_k": [0.642, 0.514, 0.521], "by_temperature_w_per_m_k": {"100 K": 0.298, "150 K": 0.395, "200 K": 0.465, "250 K": 0.518, "300 K": 0.559, "400 K": 0.615, "500 K": 0.65, "600 K": 0.672}}, "dielectric_response": {"method": "Perturbation theory in r²SCAN+rVV10 by our DFT code, on a shifted 2×2×2 mesh, with the ions' part from the harmonic modes at Γ. One soft mode can dominate that part in a cell.", "known_error": "These weren't themselves checked against measurements. In 356 oxide cells both constants were a median 2% above those of a method in VASP, whose static constant erred by about 25% against measured oxides. That one was 1.6 to 1.8 times too high for five of nine films with much La or Zr, and only 0.4 to 0.6 of the four highest measured constants, those of Nb₂O₅, SrTa₂O₆, LaLuO₃ and a bismuth borate.", "electronic_dielectric_constant": 3.51, "static_dielectric_constant": 11.8, "mean_born_charges_e": {"Hf": 4.88, "O": -2.2, "Si": 3.79, "Ta": 5.65}}, "run_times": ["r²SCAN+rVV10 relaxation, perturbation theory with a field and Allen–Feldman sums in our DFT code (102 atoms): 827 s on 16 vCPUs (AMD EPYC)."]}